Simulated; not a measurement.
{"formula": "BaLaMgNbO6", "space_group": "F-43m", "property": "dielectric response", "method": {"name": "r²SCAN perturbation theory, at 0 K", "program": "dft"}, "notes": ["The indices and the reflectance, at normal incidence, hold well below the gap and above the vibrations, and the polarisability is by Clausius and Mossotti's relation.", "Tensors have x along a and y in the plane of a and b, and a Born tensor is that of the atom at its site's listed position, with a row for each direction of the field.", "The listed frequencies are harmonic, at Γ and transverse, with each degenerate set given once, and a negative one is imaginary. Stability away from Γ wasn't calculated.", "The remaining notes are on the crystal's structure and ground state.", "In a wide-gap oxide of Ti, V, Nb, Ta, Mo or W, the gap in r²SCAN is typically 0 to 15% below the measured edge of absorption, by our tests."], "values": {"static_permittivity": null, "electronic_permittivity": 4.66, "ionic_permittivity": null, "refractive_index": 2.16, "principal_refractive_indices": [2.16, 2.16, 2.16], "birefringence": 0.0, "reflectance_below_the_gap": 0.135, "electronic_polarisability_Å3_per_formula_unit": 17.1, "static_permittivity_tensor": null, "electronic_permittivity_tensor": [[4.66, 0, 0], [0, 4.66, 0], [0, 0, 4.66]], "born_charges_e": [{"site": "Ba", "mean": 2.75}, {"site": "La", "mean": 4.51}, {"site": "Mg", "mean": 2.57}, {"site": "Nb", "mean": 5.98}, {"site": "O", "mean": -2.63, "tensor": [[-3.48, 0, 0], [0, -2.21, -0.17], [0, -0.17, -2.21]]}], "infrared_active_frequencies_cm-1": [-91, 146, 288, 389, 411, 611], "permittivity_that_each_adds": null, "other_optical_frequencies_cm-1": [-200, 241, 574, 806], "highest_polar_longitudinal_frequency_cm-1": 723}, "structure": {"cell": {"a": 8.046}, "sites": [["Ba", "4a", 0, 0, 0], ["La", "4b", 0.5, 0.5, 0.5], ["Mg", "4c", 0.25, 0.25, 0.25], ["Nb", "4d", 0.75, 0.75, 0.75], ["O", "24g", 0.5042, 0.25, 0.25]], "relaxed_in": "r²SCAN", "starting_structure": "a calculated one from the Alexandria database"}, "ground_state": {"method": "r²SCAN", "program": "dft", "energy_above_hull_meV_per_atom": 61, "magnetic_order": "none"}, "notes_on_the_results": {"notes": ["The static permittivity is too unsure to count as a result. A vibration at Γ is imaginary, at 200i cm⁻¹, so in r²SCAN the crystal would distort, unless zero-point motion or heat holds it. The ions' response holds only at a minimum. Moving the atoms along the vibration at 200i cm⁻¹ would lower the space group to I-4, R3 or Cm, or further, depending on how its components are combined. From the electrons and the real vibrations alone, the static permittivity would be 16.1. That leaves out a polar vibration that came out imaginary or at zero, so a real crystal's value may be far higher for a field along that vibration's dipole.", "The lowest optical vibration's kinetic energy is 100% O, and the highest one's 100% O."], "on_the_method": {"known_error": "In our tests against measurements, in r²SCAN, electronic permittivities under 5, in transition metals' compounds, were typically 10% off (4 crystals)."}}, "run_times": {"this_property": ["r²SCAN DFPT Γ-point phonons, permittivity and Born charges with their ground state (10 atoms, 4×4×4 k-mesh, further k-points of its own for the field's response): 17 s on 4 vCPUs (AMD EPYC)."]}}